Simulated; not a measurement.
{"formula": "Sr3Sc2Bi4", "space_group": "C2/m", "property": "spin–orbit splittings at the band edges", "method": {"name": "r²SCAN with spin–orbit coupling", "program": "dft", "known_error": "In our tests on 11 semiconductors with no atom heavier than tellurium, r²SCAN's split-off energies were typically 5% under the measured ones (in Carrier and Wei, arXiv:cond-mat/0403409), while its gaps are usually too narrow, and its spin splittings have had only one test against measurement (Sakano et al., arXiv:1205.3005)."}, "notes": ["The bands, and so the gap, were made self-consistent with spin–orbit coupling, with no atom moved.", "The crystal has an inversion, which with time reversal keeps every level twofold, so no band's spins are split.", "Coordinates of k are in the reciprocal axes of the conventional cell.", "The remaining notes are on the crystal's structure and ground state.", "The ground state's two gaps alone don't show whether spin–orbit coupling has inverted the bands.", "Without spin–orbit coupling, the gap in r²SCAN+rVV10 of a compound of Pb, Bi or Po can be far wider than the real one, as it is in PbTe and Bi₂Te₃.", "With spin–orbit coupling a gap in r²SCAN+rVV10 is usually too narrow, unless the bands are inverted, so it needn't be nearer the real one than the gap without."], "caution": "Some of these results are doubtful; see the notes after them.", "values": {"r²SCAN_gap_without_the_coupling_eV": 0.55, "r²SCAN_gap_with_the_coupling_eV": 0.24, "valence_top_at": "zone-boundary point k = (0, 0, 0.5)", "conduction_bottom_at": "near k = (0.31, 0.37, 0.36)", "valence_spin_splitting_meV": 0, "valence_spin_splitting_coefficient_α_eV_Å": 0, "conduction_spin_splitting_meV": 0, "conduction_spin_splitting_coefficient_α_eV_Å": 0}, "structure": {"cell": {"a": 15.142, "b": 4.785, "c": 10.553, "beta": 124.25}, "sites": [["Sr", "2a", 0, 0, 0], ["Sr", "4i", 0.3657, 0, 0.2636], ["Sc", "4i", 0.3212, 0, 0.6505], ["Bi", "4i", 0.0877, 0, 0.4037], ["Bi", "4i", 0.3224, 0, 0.916]], "relaxed_in": "r²SCAN+rVV10", "starting_structure": "a calculated one from the Alexandria database"}, "ground_state": {"method": "r²SCAN+rVV10", "program": "dft", "energy_above_hull_meV_per_atom": 75, "magnetic_order": "none"}, "notes_on_the_results": {"notes": ["In so narrow a gap the coupling may have inverted the bands, which this calculation doesn't check.", "Without the coupling, neither edge is a threefold level that lies clear of the other bands, so no split-off energy is given."]}, "run_times": {"this_property": ["r²SCAN single point, 2 runs (9 atoms): 9 s (36 k-points) and 17 s (135 k-points) on 4 vCPUs (AMD EPYC).", "r²SCAN single point with band energies (9 atoms, 81 k-points, bands at 140 k-points): 12 s on 16 vCPUs (AMD EPYC).", "r²SCAN single point with band energies, 2 runs (9 atoms, 81 k-points): 16 s (bands at 15 k-points) and 21 s (bands at 45 k-points) on 4 vCPUs (AMD EPYC).", "r²SCAN+SOC single point with band energies (9 atoms, 60 k-points, with a search for the band edges over many further k-points): 18 s on 16 vCPUs (AMD EPYC).", "Together these used 12 vCPU-minutes."]}}